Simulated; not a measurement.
{"material": "amorphous SiO₂/largely crystalline HfO₂ with an oxide layer of 75% Ca and 25% Mg", "family": "dipole layers between amorphous silica and largely crystalline hafnia", "design": {"dopant": "Ca", "codopant": "Mg", "share": 25}, "added_cations_1e14_per_cm2": {"Ca": 5.44, "Mg": 1.81}, "method": "Learned potentials made this structure. NEP89 quenched the two films, and PET-MAD relaxed them, and then, with every mass set to 25 u, melted the middle of the stack at 5000 K, held it at 3200 K for 4.5 ps, cooled it to 1400 K in 9 ps and then to 100 K, and relaxed it. r²SCAN at 500 eV (PAW, Γ point, dipole correction) then relaxed it for up to 12 steps, towards 0.12 eV/Å. Atoms tagged 0 stayed where the potentials put them, and those tagged 2 moved as one body. The undoped stacks' and crystalline oxides' values were calculated beforehand in the DFT code, with the same PAW files. A threshold shift is the vacuum step of a blank, which is the same stack with a layer of HfO₂, less this stack's.", "check_against_measurements": "This method missed its check: for six elements, differences between mean shifts were 0.32 V off, where 0.25 was allowed and predicting no change gives 0.44. That supports a large change's direction, and not its size. The other quantities are unchecked. No measured shift was compared for Ca.", "limits": "There is no silicon channel, gate metal or fixed charge, and the layer was put at the interface by hand. The potentials have no explicit long-range electrostatics. PET-MAD's energies favour large dipoles more than r²SCAN's do, so it probably exaggerates differences between layers. The slab's free faces can set its gap. The melt's height is fixed by an assumed volume for each oxide, which the added thickness mostly repeats.", "note": "This is one small glass. Its step scatters from glass to glass by 0.6 to 1.2 V, depending on the layer, so only the mean of many is a prediction. A state's shares are as the DFT code divides it among the atoms, and another division would give other shares.", "zero_of_the_shifts": "The blank only adds HfO₂ to HfO₂, which should shift nothing, yet its vacuum step lies 0.26 ± 0.05 V from that of the stack with no layer, for an unknown cause. So the zero of these shifts is unsure by about that much, and those from the blank were mostly more negative than the measured ones.", "threshold_shift_of_all_cells_V": {"mean": -0.756, "standard_error": 0.079, "cells": 127, "mean_from_the_stack_with_no_layer": -0.495}, "r2SCAN": {"vacuum_step_hafnia_less_silica_eV": -0.277, "slab_gap_eV": 4.219, "highest_filled_state_shares": {"O": 0.95, "Si": 0.0, "Hf": 0.04, "Ca": 0.0, "Mg": 0.0}, "lowest_empty_state_shares": {"O": 0.63, "Si": 0.15, "Hf": 0.15, "Ca": 0.06, "Mg": 0.01}, "threshold_shift_V": -1.092, "largest_force_left_eV_per_angstrom": 0.113, "dopants": {"Ca": {"effective_coordination_number": 4.76, "oxygen_bond_angstrom": 2.363, "share_of_its_oxygens_on_Si": 0.59, "share_of_its_oxygens_on_Hf": 0.59}, "Mg": {"effective_coordination_number": 4.3, "oxygen_bond_angstrom": 2.046, "share_of_its_oxygens_on_Si": 0.44, "share_of_its_oxygens_on_Hf": 0.56}}, "Si_O_Si_bridges": 39, "oxygens_on_one_Si": 18, "O_O_bonds": 0}, "structure_from_the_learned_potentials": {"cell_angstrom": [10.5, 10.5, 29.0], "elements": "O O Si O O O O Si Si O O Si O O O Si O O Si Si Si O O Si O O O Si O O Si Si O O O O O Si Si O O O Si Si O O Si O O Si O O O O O O O O O Si O Si Si O O O O Si Si O O Si Hf O O O Hf Hf O O O Hf O Hf O Hf Hf O O Hf Hf O O O O Hf O O O O Hf Hf O Hf Hf O O O O O O O O O Hf Hf Hf Hf O O O O O Hf O O Hf O O O O Hf O O O Hf Hf O O O Hf O O O Ca O O O Mg Ca Ca O Ca O O O O Ca Ca Mg", "tags": "1000101110101100011011011111001100111011010100010001010111100101000010001122121211112122222221222112121221121122111212221221111111121222112212211111111111111111", "positions_angstrom": [[0.07, 3.63, 10.651], [0.514, 7.755, 8.265], [7.578, 5.099, 6.304], [5.448, 2.96, 7.658], [0.064, 2.011, 12.666], [6.96, 9.418, 6.087], [10.103, 6.296, 14.554], [9.327, 4.667, 10.744], [2.721, 0.503, 9.787], [1.35, 4.02, 5.719], [8.695, 0.178, 14.002], [0.034, 3.964, 6.704], [1.43, 1.337, 10.311], [3.685, 9.242, 13.451], [3.249, 5.728, 5.95], [6.077, 6.374, 8.558], [7.47, 6.648, 5.73], [9.7, 6.074, 9.893], [1.038, 2.489, 11.463], [3.808, 7.034, 6.714], [6.543, 3.142, 10.597], [7.857, 4.116, 10.266], [5.039, 7.69, 5.885], [6.22, 3.374, 15.348], [1.363, 5.994, 12.574], [8.127, 8.028, 13.319], [7.373, 1.718, 10.412], [5.308, 6.589, 11.556], [6.71, 7.757, 7.991], [0.316, 5.029, 7.895], [7.91, 0.45, 9.524], [3.676, 9.008, 11.858], [4.504, 6.445, 8.088], [2.979, 3.756, 7.791], [9.033, 5.222, 12.229], [3.562, 10.395, 11.045], [1.712, 4.527, 14.768], [4.164, 3.02, 8.615], [1.225, 5.963, 14.237], [6.21, 10.027, 13.628], [4.05, 3.232, 5.467], [1.823, 6.047, 9.893], [5.555, 2.891, 6.052], [7.654, 9.402, 14.028], [9.461, 0.794, 8.898], [3.743, 1.508, 9.023], [9.966, 0.881, 7.368], [5.049, 8.195, 11.493], [0.534, 10.145, 7.056], [2.902, 4.169, 6.2], [2.411, 9.718, 8.795], [6.211, 6.361, 10.173], [6.595, 4.036, 5.54], [4.844, 3.752, 14.603], [0.008, 2.388, 7.092], [4.061, 1.21, 14.074], [6.163, 3.021, 12.141], [3.865, 5.848, 11.568], [2.435, 8.065, 11.425], [0.559, 6.25, 8.906], [9.084, 4.483, 6.138], [4.691, 10.262, 14.271], [1.488, 8.949, 7.709], [5.083, 3.576, 9.905], [8.576, 0.774, 6.558], [6.12, 1.372, 5.876], [6.996, 5.216, 7.839], [7.029, 0.372, 6.813], [2.341, 6.443, 11.392], [2.605, 8.134, 6.824], [6.599, 0.377, 8.437], [6.583, 7.89, 6.366], [9.499, 0.329, 15.895], [8.149, 9.068, 19.944], [6.434, 5.512, 23.525], [1.515, 0.264, 21.719], [9.445, 3.667, 19.483], [2.626, 9.011, 22.001], [8.396, 0.52, 17.626], [9.292, 3.763, 21.52], [8.125, 5.624, 19.726], [1.625, 5.603, 18.3], [10.474, 9.148, 15.919], [7.048, 2.119, 17.86], [3.992, 2.014, 23.489], [4.124, 7.307, 19.377], [0.039, 0.261, 23.106], [4.045, 0.265, 21.525], [9.24, 2.014, 23.48], [2.629, 2.014, 22.01], [7.876, 5.512, 21.997], [9.239, 5.517, 23.476], [6.435, 9.007, 23.525], [2.824, 1.91, 19.853], [1.183, 2.012, 23.533], [5.29, 0.259, 23.11], [4.042, 3.761, 21.526], [2.722, 0.305, 17.675], [0.454, 1.544, 16.094], [6.761, 3.76, 21.718], [6.124, 8.627, 16.955], [5.289, 7.259, 23.103], [0.18, 5.216, 19.581], [5.29, 3.76, 23.111], [7.878, 2.011, 22.003], [8.232, 3.82, 17.88], [2.858, 5.648, 19.889], [1.512, 3.762, 21.72], [7.755, 9.04, 15.654], [2.924, 7.07, 17.751], [9.289, 7.261, 21.514], [6.762, 0.261, 21.716], [10.46, 6.755, 17.592], [4.786, 9.6, 15.773], [9.372, 7.43, 16.12], [0.037, 3.762, 23.108], [7.957, 5.763, 13.816], [2.626, 5.514, 22.003], [1.182, 5.515, 23.527], [9.294, 0.266, 21.518], [10.496, 9.118, 19.029], [4.04, 7.26, 21.519], [6.434, 2.008, 23.529], [3.846, 0.257, 19.26], [8.025, 2.008, 19.838], [7.848, 6.109, 15.789], [9.429, 0.206, 19.446], [5.229, 9.013, 18.67], [8.058, 9.674, 10.431], [5.466, 5.748, 19.119], [2.982, 8.974, 19.935], [0.037, 7.262, 23.1], [7.951, 7.556, 17.828], [1.509, 7.262, 21.709], [3.992, 9.01, 23.476], [7.876, 9.011, 21.995], [6.99, 5.613, 17.855], [5.362, 1.64, 18.697], [6.76, 7.261, 21.708], [1.184, 9.009, 23.525], [9.338, 7.461, 19.4], [9.241, 9.013, 23.471], [3.99, 5.515, 23.481], [6.276, 6.15, 12.748], [2.306, 8.89, 16.433], [6.769, 1.886, 15.827], [2.154, 7.027, 15.016], [5.96, 4.005, 16.897], [1.664, 1.97, 17.923], [1.694, 2.366, 14.341], [3.725, 5.385, 15.794], [7.488, 3.886, 14.402], [4.194, 3.692, 19.281], [5.525, 6.85, 16.739], [2.45, 2.937, 12.134], [2.396, 3.934, 17.633], [0.009, 1.994, 19.042], [8.242, 7.696, 11.012], [8.256, 2.094, 12.848], [4.346, 2.816, 12.885]]}, "structure_after_r2SCAN": {"cell_angstrom": [10.5, 10.5, 29.0], "elements": "O O Si O O O O Si Si O O Si O O O Si O O Si Si Si O O Si O O O Si O O Si Si O O O O O Si Si O O O Si Si O O Si O O Si O O O O O O O O O Si O Si Si O O O O Si Si O O Si Hf O O O Hf Hf O O O Hf O Hf O Hf Hf O O Hf Hf O O O O Hf O O O O Hf Hf O Hf Hf O O O O O O O O O Hf Hf Hf Hf O O O O O Hf O O Hf O O O O Hf O O O Hf Hf O O O Hf O O O Ca O O O Mg Ca Ca O Ca O O O O Ca Ca Mg", "tags": "1000101110101100011011011111001100111011010100010001010111100101000010001122121211112122222221222112121221121122111212221221111111121222112212211111111111111111", "positions_angstrom": [[0.043, 3.655, 10.579], [0.514, 7.755, 8.265], [7.578, 5.099, 6.304], [5.448, 2.96, 7.658], [0.054, 2.08, 12.624], [6.96, 9.418, 6.087], [9.985, 6.456, 14.483], [9.302, 4.686, 10.723], [2.702, 0.519, 9.776], [1.35, 4.02, 5.719], [8.583, 0.31, 13.912], [0.034, 3.964, 6.704], [1.407, 1.356, 10.279], [3.616, 9.313, 13.415], [3.249, 5.728, 5.95], [6.077, 6.374, 8.558], [7.47, 6.648, 5.73], [9.698, 6.097, 9.892], [1.014, 2.536, 11.408], [3.808, 7.034, 6.714], [6.537, 3.172, 10.57], [7.835, 4.153, 10.213], [5.039, 7.69, 5.885], [6.053, 3.496, 15.266], [1.246, 6.076, 12.495], [8.044, 8.15, 13.284], [7.369, 1.758, 10.378], [5.266, 6.635, 11.54], [6.71, 7.757, 7.991], [0.316, 5.029, 7.895], [7.908, 0.473, 9.525], [3.634, 9.046, 11.834], [4.504, 6.445, 8.088], [2.979, 3.756, 7.791], [8.982, 5.178, 12.224], [3.541, 10.434, 11.032], [1.568, 4.676, 14.713], [4.164, 3.02, 8.615], [1.099, 6.105, 14.162], [6.097, 10.148, 13.533], [4.05, 3.232, 5.467], [1.836, 6.058, 9.864], [5.555, 2.891, 6.052], [7.538, 9.538, 13.947], [9.461, 0.794, 8.898], [3.743, 1.508, 9.023], [9.966, 0.881, 7.368], [5.002, 8.234, 11.458], [0.534, 10.145, 7.056], [2.902, 4.169, 6.2], [2.411, 9.718, 8.795], [6.175, 6.371, 10.168], [6.595, 4.036, 5.54], [4.704, 3.893, 14.483], [0.008, 2.388, 7.092], [3.935, 1.321, 13.98], [6.155, 3.067, 12.111], [3.822, 5.893, 11.585], [2.395, 8.108, 11.384], [0.559, 6.25, 8.906], [9.084, 4.483, 6.138], [4.593, 10.39, 14.199], [1.488, 8.949, 7.709], [5.066, 3.602, 9.891], [8.576, 0.774, 6.558], [6.12, 1.372, 5.876], [6.996, 5.216, 7.839], [7.029, 0.372, 6.813], [2.305, 6.487, 11.37], [2.605, 8.134, 6.824], [6.599, 0.377, 8.437], [6.583, 7.89, 6.366], [9.336, 0.494, 15.822], [7.9, 9.252, 19.837], [6.165, 5.703, 23.431], [1.246, 0.455, 21.625], [9.213, 3.841, 19.4], [2.357, 9.202, 21.907], [8.2, 0.676, 17.534], [9.023, 3.953, 21.426], [7.888, 5.807, 19.62], [1.414, 5.765, 18.203], [10.326, 9.328, 15.869], [6.837, 2.258, 17.786], [3.723, 2.205, 23.395], [3.876, 7.495, 19.297], [-0.23, 0.451, 23.012], [3.776, 0.455, 21.431], [8.971, 2.204, 23.386], [2.36, 2.204, 21.916], [7.607, 5.702, 21.903], [8.97, 5.707, 23.382], [6.166, 9.198, 23.431], [2.584, 2.084, 19.742], [0.914, 2.203, 23.439], [5.022, 0.449, 23.016], [3.773, 3.952, 21.432], [2.511, 0.48, 17.557], [0.255, 1.741, 15.987], [6.492, 3.95, 21.624], [5.976, 8.788, 16.896], [5.02, 7.45, 23.009], [-0.046, 5.37, 19.468], [5.021, 3.951, 23.017], [7.609, 2.202, 21.909], [8.011, 3.973, 17.79], [2.611, 5.837, 19.797], [1.243, 3.953, 21.626], [7.608, 9.202, 15.576], [2.732, 7.216, 17.635], [9.02, 7.451, 21.42], [6.493, 0.451, 21.622], [10.283, 6.965, 17.518], [4.67, 9.788, 15.713], [9.214, 7.618, 16.042], [-0.232, 3.952, 23.014], [7.906, 5.84, 13.803], [2.357, 5.704, 21.909], [0.913, 5.705, 23.433], [9.025, 0.456, 21.424], [10.278, 9.299, 18.992], [3.771, 7.45, 21.425], [6.166, 2.199, 23.435], [3.608, 0.43, 19.16], [7.776, 2.182, 19.743], [7.741, 6.221, 15.742], [9.199, 0.378, 19.373], [4.986, 9.156, 18.567], [8.051, 9.702, 10.432], [5.221, 5.944, 18.958], [2.728, 9.157, 19.828], [-0.232, 7.452, 23.006], [7.764, 7.738, 17.725], [1.24, 7.453, 21.614], [3.723, 9.2, 23.381], [7.607, 9.201, 21.901], [6.792, 5.774, 17.75], [5.14, 1.79, 18.6], [6.491, 7.452, 21.614], [0.915, 9.199, 23.431], [9.112, 7.652, 19.32], [8.972, 9.203, 23.377], [3.721, 5.705, 23.387], [6.243, 6.22, 12.721], [2.149, 9.034, 16.333], [6.568, 2.004, 15.743], [2.042, 7.192, 14.875], [5.76, 4.157, 16.79], [1.447, 2.15, 17.865], [1.658, 2.508, 14.313], [3.596, 5.558, 15.739], [7.374, 3.996, 14.387], [3.963, 3.867, 19.195], [5.387, 7.03, 16.561], [2.417, 3.041, 12.04], [2.196, 4.105, 17.544], [-0.226, 2.165, 18.966], [8.242, 7.737, 11.03], [8.256, 2.288, 12.86], [4.294, 2.909, 12.789]]}, "run_times": ["melt and quench of 2 cells with the learned potential PET-MAD, 64 runs (160 atoms): 1,933 to 5,438 s each on 4 vCPUs (AMD EPYC, Intel Xeon).", "r²SCAN relaxation, 127 runs (160 atoms): 93 to 488 s each on 16 vCPUs (AMD EPYC, Intel Xeon).", "HSE06 single point, 4 runs (160 atoms): 426 to 916 s each on 16 vCPUs (AMD EPYC, Intel Xeon)."]}